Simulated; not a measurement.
{"formula": "Cu2F3", "space_group": "Imm2", "property": "orbital make-up of the electronic states", "method": {"name": "r²SCAN+U (U = 3 eV on Cu), with Löwdin's projections of the states", "program": "our DFT code", "known_error": "In our tests on eleven compounds of Cr to Ni, VASP's U, which acts on other orbitals than our DFT code's, gave the d states 1 to 9 points more of the valence edge, in one made the lowest empty state another band's, and moved the d states' centre up by up to 0.4 eV and the anion's p down by up to 0.6 in the five where those were compared, while another choice of orbitals often changes a share by 10 to 60% of itself."}, "notes": ["Our DFT code projects the states on free atoms' orbitals, made orthogonal by Löwdin's method, and our own script averages over energy, so counts and shares are approximate.", "A shell's centre is the mean energy of the middle 80% of its filled states, over all its element's atoms, and its marks are the means around their 10% and 90% points. Its count includes its share of the bonds, so a formally empty shell has one too.", "What a shell has below the lowest energy that is counted, as in the 2s bands of N, O and F, is left out, so its count can be short.", "Energies are from the Fermi level, and states are counted down to −12 eV. A shell may have gaps between its marks, so its centre is a mean and needn't be a level. Weight in a distant band can pull a mark far out, and the centre too.", "The U lowers the filled states of the shell that it acts on and raises the empty ones, so these figures depend on its size.", "Densities of states are of both spins, and are converged to about 5%, except beside narrow peaks and in dips. Those at the Fermi level are averaged over about 0.1 eV, so beside a steep edge they take in its tail.", "The rest of the states lies in shells that aren't named, such as most elements' outer s, or in no orbital, as between the atoms. Most metals' empty p shells aren't projected on, so their neighbours' counts and shares take in part of that weight.", "The remaining notes are on the crystal's structure and ground state.", "r²SCAN+U can choose the wrong magnetic order, or give one to a crystal that really has none."], "caution": "The crystal's structure or ground state is in some doubt; see the notes after the results.", "structure": {"cell": {"a": 4.037, "b": 9.547, "c": 3.177}, "sites": [["Cu", "4d", 0, 0.1537, 0], ["F", "2a", 0, 0, 0.4216], ["F", "4d", 0, 0.3102, 0.5742]], "relaxed_in": "r²SCAN+U (U = 3 eV on Cu)", "starting_structure": "a calculated one from the Open Quantum Materials Database"}, "values": {"filled_shells": {"Cu 3d": {"electrons_per_atom": 9.5, "centre_eV": -2.98, "lower_mark_eV": -5.5, "upper_mark_eV": -1.8}, "F 2p": {"electrons_per_atom": 5.7, "centre_eV": -5.99, "lower_mark_eV": -7.5, "upper_mark_eV": -3.2}}, "states_at_the_fermi_level_per_eV_per_atom": 0.44, "mean_states_per_eV_per_atom_in_ranges_from_the_fermi_level": {"−1.5 to 0 eV": 0.13, "−0.3 to 0 eV": 0.45, "0 to 0.3 eV": 0.56, "0 to 1.5 eV": 0.14}, "shares_at_the_fermi_level_percent": {"Cu 3d": 82, "F 2p": 15, "the rest": 3}, "states_at_the_fermi_level_per_eV_per_atom_of_its_element": {"Cu 3d": 0.91, "F 2p": 0.11}}, "ground_state": {"method": "r²SCAN+U", "program": "our DFT code", "energy_above_hull_meV_per_atom": 147, "magnetic_order": "ferromagnetic", "kind_of_order_is_decided_in_this_method": false}, "notes_on_the_results": {"notes": ["Within 1.5 eV of the Fermi level the density of states, per eV and atom and averaged over about 0.1 eV, is highest (0.60) at +0.20 eV. It stays above half of that from −0.38 to +0.38 eV. Unaveraged, it is under 0.002, as in a gap or a very light band, from about −1.73 to −0.58 eV.", "The remaining notes are on the crystal's structure and ground state.", "Another structure of this formula, one built by analogy with a form of Ag₂F₃, in space group C2/c, lies 22 meV per atom below the crystal.", "The lowest calculated mixture of competing phases rests on the fitted energy of Cu, with which that metal's compounds are usually off by 0.1 eV for each of its atoms, and seldom by over 0.3. Alloys and other metal-rich compounds of Cu are left out in r²SCAN+U, and one of them might lower the mixture.", "The magnetic order is undecided, since the lowest states are too close to rank with confidence.", "The electrons with a U may settle in several states, and this is the lowest that a search found in this cell.", "The crystal comes out as a metal with its U, which suits insulators: a U favours moments, and an order of charges or orbitals that would open a gap can be missed."]}, "run_times": {"this_property": ["Our DFT code, r²SCAN+U single point with density of states (5 atoms, 12×12×12 k-mesh, 22×22×22 k-mesh for the density of states, spin-polarised): 69 s on 16 vCPUs (AMD EPYC)."]}}